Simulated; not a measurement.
{"formula": "InVSbF6", "space_group": "P3", "property": "electronic permittivity and Born charges", "method": {"name": "HSE06 perturbation theory, with the ions held, on the structure from r²SCAN+U+rVV10 (U = 1 eV on V), in its magnetic order", "program": "dft", "known_error": "In our tests of HSE06 on 15 magnetic insulators, beside four in which it gave no value or didn't finish, the electronic permittivity was typically 6% from the measured one, and no crystal's mean error was much over 10%, except in two compounds of Eu, whose values were 20 and 51% too high, but no tested crystal was made of layers or chains."}, "notes": ["The indices and the reflectance, at normal incidence, hold well below the gap and above the vibrations, and the polarisability is by Clausius and Mossotti's relation. A single permittivity is a mean over directions, and the single index and the reflectance follow from the mean electronic permittivity. The principal indices are listed lowest first, and the birefringence is their spread.", "Tensors have x along a and y in the plane of a and b, and a Born tensor is that of the atom at its site's listed position, with a row for each direction of the field. An element's sites are numbered in the structure's order.", "The structure's stability wasn't tested in HSE06.", "The values leave out spin–orbit coupling.", "The remaining notes are on the crystal's structure and ground state.", "In our tests on five chlorides and bromides, the gap in r²SCAN with a U was up to 1.5 eV too narrow. We have tested no fluoride, whose gap may be several eV too narrow.", "With spin–orbit coupling a gap in r²SCAN+U+rVV10 is usually too narrow, so it needn't be nearer the real one than the gap without.", "r²SCAN+U+rVV10 can choose the wrong magnetic order, or give one to a crystal that really has none."], "caution": "The crystal's structure or ground state is in some doubt; see the notes after the results.", "structure": {"cell": {"a": 5.854, "c": 4.896}, "sites": [["In", "1a", 0, 0, 0], ["V", "1b", "1/3", "2/3", 0.5442], ["Sb", "1c", "2/3", "1/3", 0.4582], ["F", "3d", 0.0687, 0.7336, 0.3378], ["F", "3d", 0.4564, 0.0412, 0.7321]], "relaxed_in": "r²SCAN+U+rVV10 (U = 1 eV on V)", "starting_structure": "a calculated one from the Alexandria database"}, "values": {"electronic_permittivity": 3.07, "refractive_index": 1.75, "principal_refractive_indices": [1.696, 1.779, 1.779], "birefringence": 0.083, "reflectance_below_the_gap": 0.075, "electronic_polarisability_Å3_per_formula_unit": 14.2, "electronic_permittivity_tensor": [[3.17, 0, 0], [0, 3.17, 0], [0, 0, 2.88]], "born_charges_e": [{"site": "In", "mean": 1.86, "tensor": [[1.66, 0.05, 0], [-0.05, 1.66, 0], [0, 0, 2.27]]}, {"site": "V", "mean": 2.22, "tensor": [[2.6, 0.03, 0], [-0.03, 2.6, 0], [0, 0, 1.45]]}, {"site": "Sb", "mean": 4.0, "tensor": [[4.35, 0.01, 0], [-0.01, 4.35, 0], [0, 0, 3.31]]}, {"site": "F1", "mean": -1.43, "tensor": [[-1.42, -0.14, -0.49], [-0.18, -1.69, 0.59], [-0.41, 0.55, -1.19]]}, {"site": "F2", "mean": -1.26, "tensor": [[-1.01, -0.21, 0.45], [-0.11, -1.62, 0.58], [0.34, 0.34, -1.15]]}]}, "ground_state": {"method": "r²SCAN+U+rVV10", "program": "dft", "energy_above_hull_meV_per_atom": 248, "magnetic_order": "ferromagnetic", "kind_of_order_is_decided_in_this_method": false}, "notes_on_the_results": {"notes": ["The remaining notes are on the crystal's structure and ground state.", "The magnetic order is undecided, since the lowest states are too close to rank with confidence.", "The gap depends on the order: in r²SCAN+U+rVV10 and on the same k-points, another state, with opposed spins and no net moment, has a gap that is 0.11 eV wider."]}, "run_times": {"this_property": ["HSE06 single point (9 atoms, 36 k-points, spin-polarised): 16 s on 16 vCPUs (AMD EPYC).", "HSE06 DFPT permittivity and Born charges with their ground state (9 atoms, 36 k-points, further k-points of its own for the field's response, spin-polarised): 1.7 min on 16 vCPUs (AMD EPYC).", "Together these used 31 vCPU-minutes."]}}